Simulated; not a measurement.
{"formula": "LaNbO4", "space_group": "P2/c", "property": "electric field gradients and quadrupole couplings", "method": {"name": "r²SCAN", "program": "dft", "known_error": "In our tests on 74 crystals, 83 quadrupole couplings of various elements lay typically 10% from the measured ones, and within 25% four times in five, though small ones can be far off."}, "notes": ["The gradients are for atoms at rest. Vzz is the tensor's principal value of largest size. A coupling is the size of eQVzz/h, for the isotope's tabulated quadrupole moment Q (Stone, IAEA, INDC(NDS)-0833, 2021). A site's number counts its element's sites in the structure's order.", "The remaining notes are on the crystal's structure and ground state.", "In a wide-gap oxide of Ti, V, Nb, Ta, Mo or W, the gap in r²SCAN is typically 0 to 15% below the measured edge of absorption, by our tests."], "caution": "Some of these results are doubtful; see the notes after them.", "values": {"sites": {"La": {"Vzz_1e21_V_per_m2": -5.51, "asymmetry": 0.24, "isotope": "139La", "quadrupole_coupling_size_MHz": 27.4, "highest_NQR_line_MHz": 5.84}, "Nb": {"Vzz_1e21_V_per_m2": -11.0, "asymmetry": 0.15, "Vzz_axis": "at 54° to its shortest bond (to O)", "isotope": "93Nb", "quadrupole_coupling_size_MHz": 84.8, "highest_NQR_line_MHz": 14.1}, "O1": {"Vzz_1e21_V_per_m2": -0.97, "asymmetry": 0.52, "isotope": "17O", "quadrupole_coupling_size_MHz": 0.602, "highest_NQR_line_MHz": 0.173}, "O2": {"Vzz_1e21_V_per_m2": 2.04, "asymmetry": 0.97, "isotope": "17O", "quadrupole_coupling_size_MHz": 1.26, "highest_NQR_line_MHz": 0.335}}}, "measured": ["Measured on LaNbO4 (C2/c): field gradient asymmetry 0.44 (for La, by nuclear magnetic resonance, on a powder).", "Measured on LaNbO4 (C2/c): quadrupole coupling 36 MHz (for La, for ¹³⁹La, by nuclear magnetic resonance, on a powder)."], "structure": {"cell": {"a": 5.299, "b": 5.711, "c": 5.496, "beta": 95.76}, "sites": [["La", "2e", 0, 0.2396, 0.25], ["Nb", "2f", 0.5, 0.69, 0.25], ["O", "4g", 0.2627, 0.0981, 0.6105], ["O", "4g", 0.275, 0.4393, 0.9834]], "relaxed_in": "r²SCAN", "starting_structure": "a calculated one from the Alexandria database"}, "ground_state": {"method": "r²SCAN", "program": "dft", "energy_above_hull_meV_per_atom": 7, "magnetic_order": "none"}, "notes_on_the_results": {"notes": ["By Löwdin's projections, Nb's d orbitals hold 3.06 electrons, and dxy + dx²−y² − (dxz + dyz)/2 − dz² is −0.06, with z along the axis of Vzz. These counts move charge from anions to cations, so they compare only between sites with like neighbours, and to about 0.03 electron. A positive imbalance makes Vzz more positive, but uneven p orbitals, which aren't counted, often outweigh it.", "Where the asymmetry is near 1, Vzz's sign and axis say little.", "The remaining notes are on the crystal's structure and ground state.", "The crystal lies 7 meV per atom above another structure of this formula, a measured one (COD 1525401) in space group C2/c."]}, "run_times": {"this_property": ["r²SCAN single point with electric field gradients (12 atoms, 224 k-points): 9 s on 4 vCPUs (AMD EPYC).", "r²SCAN single point (12 atoms, 224 k-points): 17 s on 4 vCPUs (AMD EPYC).", "Together these used 1.7 vCPU-minutes."]}}